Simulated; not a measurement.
{"formula": "Hf2ON2", "space_group": "P1", "property": "spin–orbit splittings at the band edges", "method": {"name": "r²SCAN with spin–orbit coupling", "program": "dft", "known_error": "In our tests on 11 semiconductors with no atom heavier than tellurium, r²SCAN's split-off energies were typically 5% under the measured ones (in Carrier and Wei, arXiv:cond-mat/0403409), while its gaps are usually too narrow, and its spin splittings have had only one test against measurement (Sakano et al., arXiv:1205.3005)."}, "notes": ["The bands, and so the gap, were made self-consistent with spin–orbit coupling, with no atom moved.", "Coordinates of k are in the reciprocal axes of the conventional cell.", "The remaining notes are on the crystal's structure and ground state.", "The gap in r²SCAN is typically 20 to 30% too narrow, by our tests."], "caution": "The crystal's structure or ground state is in some doubt; see the notes after the results.", "structure": {"cell": {"a": 8.679, "b": 8.693, "c": 8.723, "alpha": 109.59, "beta": 109.35, "gamma": 109.24}, "sites": [["Hf", "1a", 0, 0, 0], ["Hf", "1a", 0.0007, 0.4929, 0.5007], ["Hf", "1a", 0.0422, 0.7171, 0.2503], ["Hf", "1a", 0.2204, 0.188, 0.4653], ["Hf", "1a", 0.2504, 0.4767, 0.228], ["Hf", "1a", 0.2499, 0.9562, 0.7151], ["Hf", "1a", 0.2829, 0.7525, 0.9648], ["Hf", "1a", 0.4569, 0.2111, 0.1821], ["Hf", "1a", 0.4928, 0.9332, 0.4318], ["Hf", "1a", 0.4974, 0.4402, 0.9232], ["Hf", "1a", 0.5357, 0.7182, 0.7518], ["Hf", "1a", 0.7124, 0.6801, 0.4741], ["Hf", "1a", 0.7393, 0.9707, 0.2098], ["Hf", "1a", 0.7482, 0.4631, 0.7028], ["Hf", "1a", 0.784, 0.2472, 0.9653], ["Hf", "1a", 0.9621, 0.2234, 0.6799], ["O", "1a", 0.0249, 0.227, 0.942], ["O", "1a", 0.2169, 0.2108, 0.7414], ["O", "1a", 0.4831, 0.4719, 0.176], ["O", "1a", 0.5214, 0.1984, 0.9506], ["O", "1a", 0.7646, 0.9284, 0.452], ["O", "1a", 0.7784, 0.5162, 0.9937], ["O", "1a", 0.9698, 0.9106, 0.193], ["O", "1a", 0.9775, 0.7495, 0.483], ["N", "1a", 0.007, 0.4568, 0.247], ["N", "1a", 0.0215, 0.4979, 0.7625], ["N", "1a", 0.2052, 0.9592, 0.9395], ["N", "1a", 0.2321, 0.6912, 0.1672], ["N", "1a", 0.2574, 0.2376, 0.2597], ["N", "1a", 0.2822, 0.7285, 0.6997], ["N", "1a", 0.2874, 0.9777, 0.4871], ["N", "1a", 0.4754, 0.4303, 0.6729], ["N", "1a", 0.4776, 0.7033, 0.4839], ["N", "1a", 0.5142, 0.6952, 0.9944], ["N", "1a", 0.5246, 0.0161, 0.2318], ["N", "1a", 0.707, 0.1922, 0.6863], ["N", "1a", 0.7158, 0.4254, 0.4412], ["N", "1a", 0.7399, 0.0072, 0.9816], ["N", "1a", 0.7973, 0.7402, 0.7496], ["N", "1a", 0.9897, 0.2338, 0.4456]], "relaxed_in": "r²SCAN", "starting_structure": "a calculated one from the Materials Project"}, "values": {"r²SCAN_gap_without_the_coupling_eV": 2.4, "r²SCAN_gap_with_the_coupling_eV": 2.39, "valence_top_at": "near k = (0.23, 0.27, −0.27)", "conduction_bottom_at": "Γ", "valence_spin_splitting_meV": 20, "conduction_spin_splitting_meV": 0, "conduction_spin_splitting_coefficient_α_eV_Å": 0.08}, "ground_state": {"method": "r²SCAN", "program": "dft", "energy_above_hull_meV_per_atom": 6, "magnetic_order": "none"}, "notes_on_the_results": {"notes": ["Without the coupling, neither edge is a threefold level that lies clear of the other bands, so no split-off energy is given.", "Spins at the valence edge: the band's two branches lie 20 meV apart, with their spins roughly along [2 1 0]. The edge is a valley away from the k-points at which time reversal makes them meet, so it has no linear coefficient. Of such points the band comes nearest to the edge at the zone-boundary point k = (0.5, −0.5, 0.5), 38 meV lower, near which its branches part by 2αk, with α of 0.10 eV Å roughly along [2 1 3], 0.06 roughly along [2 3 1], and next to nothing at right angles to both.", "Spins at the conduction edge: the band's two branches lie within 1 meV of each other. Near Γ they part by 2αk, with a linear coefficient α of 0.08 eV Å roughly along [2 2 1] and next to nothing across it. The spins keep mostly to one axis, roughly along [3 3 −1]. Their component along it makes up 97% of their squared length, with each direction of k weighted by its splitting squared. Rashba's pattern makes up 14% of the spins' squared length, with the same weights.", "The remaining notes are on the crystal's structure and ground state.", "The crystal lies 6 meV per atom above another structure of this formula, one from the Materials Project in space group P1 too but with its atoms arranged differently."]}, "run_times": {"this_property": ["r²SCAN+SOC single point with band energies (40 atoms, 3×3×3 k-mesh, with a search for the band edges over many further k-points): 4.9 min on 16 vCPUs (AMD EPYC)."]}}